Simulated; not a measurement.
{"property": "hyperfine couplings of a paramagnetic defect, as ESR and ENDOR would see them", "host": "hexagonal La₂O₃", "formula": "La2O3", "defect": "Y on a site of La", "symbol": "Y_La", "charge": 1, "spin_S": "1/2", "method": "Every coupling is calculated by DFT, and not measured, in the plane-wave PAW program VASP 6.6.1 (a patched build), with the tensors as in Szász, Hornos, Marsman and Gali (Phys. Rev. B 88, 075202). Each is under its method's name: the screened hybrid HSE06; DD-PBE0, an unscreened hybrid with a share of 1/ε∞ = 0.225 of exact exchange (with ε∞ from r²SCAN in our DFT code); the meta-GGA r²SCAN; or the GGA PBEsol. With less exact exchange a trapped carrier tends to spread further. The cell has 120 sites, on r²SCAN's lattice from our DFT code, with the Γ point alone, a cutoff of 400 eV and the PAW files La_GW, O and Y_sv. The starting structure and the spin came from an earlier search over sites, shapes and spins, in r²SCAN and HSE06 in our DFT code. That state was first relaxed more tightly in HSE06 in that program. HSE06 relaxed it at that spin, aiming at forces under 0.05 eV/Å. Each method was then made self-consistent at that one structure and spin, from HSE06's orbitals. The contact term includes VASP's perturbative term for the core's polarisation at O, which VASP finds with a GGA's potential in every method. It leaves out the frozen core's polarisation at La and Y. No quadrupole coupling is given for La, as the field gradient there depends too much on the PAW file or on spin–orbit coupling. The calculation is scalar-relativistic, with no spin–orbit coupling, and so has no g shift and no orbital term. It has no vibrations either. Nuclear spins, moments and abundances are from EasySpin's table, after Stone (IAEA INDC(NDS)-0658 and 0650).", "lab_check": "For nuclei other than transition-metal guests' own, the method passed its check against 73 measured couplings of 45 centres: HSE06's median error in a coupling's size was 7%, with 65 within 30%. DD-PBE0's was 7%, r²SCAN's 10% and PBEsol's 19%. HSE06's median error in 16 measured quadrupole couplings' sizes was 8%, and 58 of 71 centres had the point group of their source's model. Signs weren't checked, and many of the measured values were read from abstracts or from others' tables. Another 8 measured centres have no finished calculation.", "known_error": "In tests in HSE06 on a few centres, the largest coupling of the atom with the most spin changed by up to 7% in a cell twice as large (5 centres, in SiC, AlN, Si₃N₄ and HfO₂), by up to 3% with a higher cutoff and finer grids (9 centres), and by under 1% when relaxed further (10). In the first two of those tests, weaker couplings changed by up to 11% and 6%. All of those were at the Γ point. For five more centres in smaller cells of InGaZnO₄, In₂O₃ and ZnO, three of them at a mean-value point, the higher cutoff and finer grids changed none by over 4%. In narrower gaps the spin reaches further, and the errors are larger: for Se⁺ in Si, in PBEsol, 512 sites on a mesh changed the nearest Si's coupling by about 20%, and a weaker one by over a factor of two. Each PAW file was tested on a few small radicals or free ions, against all-electron X2C in PySCF in the same functional, with the coupling's operator by our own code. Each isotope below has VASP's error in a for the worst test with s-like spin, and for the worst with pure p or d spin, whose a comes from polarisation alone, where there was such a test. Those errors are percentages of the all-electron HSE06 value, and a positive one lies on the side away from zero. With p or d spin, much of r²SCAN's and PBEsol's difference from HSE06 in a is this error in the core's treatment, so b and the atoms' spins compare the functionals more fairly. The field gradients weren't tested in that way. Quadrupole couplings of B, Zn, Ga, Ge and In may be somewhat off. Searching 61 defects again, with three times the random moves, found a lower state at 7 of their 183 stable charges (4%).", "definitions": "Couplings are for H = S·A·I, with the state's whole spin S, and include the sign of the isotope's magnetic moment. The isotropic part a is the contact term. The axial part b is half of the dipolar principal value of largest size, so an axial tensor has a + 2b along its axis and a − b across it. At g = 2, 28.0 MHz splits a line by 1 mT. Vzz is the electric field gradient's principal value of largest size, and η is |Vxx − Vyy|/|Vzz|. In the methods other than HSE06, b and Vzz are from the principal values whose axes lie nearest to HSE06's. An atom's spin is the net spin, in electrons, of all the space that is nearer to it than to any other atom, so a vacancy's is shared among its neighbours. The parts by angular momentum are those within its PAW sphere, which misses much of a diffuse orbital and can take in some of a neighbour's. Places are in Å from the defect's middle. They and the axes are in the Cartesian frame of the primitive cell below. A small v is a vacancy.", "structure_in_HSE06": {"in_words": "One Y lies on a 7-fold site of La, with 7 O at 2.21 to 3.04 Å.", "atoms_as_element_x_y_z_spin": ["Y 0.00 0.00 0.00 -0.01", "O -1.79 1.18 -0.57 0.00", "O 0.17 -2.15 -0.54 0.00", "O 1.91 1.16 -0.27 0.35", "O 0.14 0.06 -2.27 0.00", "O -1.66 -0.96 1.53 0.00", "O 0.35 2.01 1.40 0.63", "O 2.20 -1.18 1.73 0.00", "La -1.82 1.19 -3.00 0.00", "La 0.17 -2.20 -2.99 0.00", "La -3.77 0.06 0.10 0.00", "La -1.78 -3.34 0.10 0.00", "La -1.82 1.10 3.13 0.00"]}, "spin_on_all_atoms_by_element": {"HSE06": {"La": -0.01, "O": 1.02, "Y": -0.01}, "DD-PBE0": {"La": -0.01, "O": 1.02, "Y": -0.01}, "r²SCAN": {"La": -0.01, "O": 1.02, "Y": -0.01}, "PBEsol": {"La": 0.0, "O": 1.01, "Y": -0.01}}, "isotopes": {"⁸⁹Y": {"I": "1/2", "γ/2π_MHz/T": -2.095, "natural_abundance_percent": 100.0, "tests_on_radicals": {"with pure d spin": "none", "with s-like spin": {"all_electron_a_in_HSE06_MHz": -782, "VASP's_error_percent": {"HSE06": 3, "r²SCAN": 4, "PBEsol": 3}}, "VASP's_error_in_b_in_HSE06_percent": 8}}, "¹⁷O": {"I": "5/2", "γ/2π_MHz/T": -5.774, "Q_barn": -0.0256, "natural_abundance_percent": 0.038, "tests_on_radicals": {"with s-like spin": {"all_electron_a_in_HSE06_MHz": -275, "VASP's_error_percent": {"HSE06": 3, "r²SCAN": 15, "PBEsol": 6}}, "with pure p spin": {"all_electron_a_in_HSE06_MHz": -58.8, "VASP's_error_percent": {"HSE06": 5, "r²SCAN": 69, "PBEsol": 19}}, "VASP's_error_in_b_in_HSE06_percent": 2}}, "¹³⁹La": {"I": "7/2", "γ/2π_MHz/T": 6.061, "Q_barn": 0.2, "natural_abundance_percent": 99.91, "tests_on_radicals": {"with pure d spin": "none", "with s-like spin": {"all_electron_a_in_HSE06_MHz": 2920, "VASP's_error_percent": {"HSE06": -8, "r²SCAN": -11, "PBEsol": -17}}, "VASP's_error_in_b_in_HSE06_percent": -2}}}, "about_the_shells": "No symmetry was imposed on the runs. The approximate point group has those of the crystal's operations that keep the nearby atoms within 0.07 Å (0.2 Å in a flexible network, if its bonds match), and the main spins and their couplings within 15%, in HSE06 or on a mesh if one was run. Spins and tensors are averaged over it, since the supercell and its k-point often have less symmetry than the defect. Where they split like nuclei by more than that, the group found is too low. A shell is the nuclei of one element that lie about as far from the defect's middle and whose principal values match within about 5% of the largest, by symmetry or by chance. Its values are their mean, and its place, neighbours and axis are those of one of them. Only the defect's own atoms, those with the most spin and the most strongly coupled are given, and none that lies nearly as close to the defect's image in the next cell. The values are for one frozen structure, whose spin can be gathered on fewer atoms than ESR finds. A real centre that hops or tunnels between like distortions shows their average, and one on another of the host's sites may differ.", "approximate_point_group": "C1", "shells": [{"nucleus": "⁸⁹Y", "count": 1, "role": "the defect's own", "place_Å": "0.00 0.00 0.00", "from_the_nearest_atom_with_the_most_spin_Å": 2.47, "neighbours": "7 O at 2.21 to 3.04 Å", "spin_on_each_atom": {"HSE06": -0.012, "DD-PBE0": -0.012, "r²SCAN": -0.011, "PBEsol": -0.008}, "spin_in_its_sphere_in_HSE06": {"s": -0.002, "p": -0.005, "d": -0.012, "f": 0.001}, "isotropic_a_MHz": {"HSE06": 10.0, "DD-PBE0": 9.74, "r²SCAN": 8.49, "PBEsol": 6.65}, "axial_b_MHz": {"HSE06": 0.33, "DD-PBE0": 0.33, "r²SCAN": 0.33, "PBEsol": 0.28}, "principal_values_in_HSE06_MHz": [10.7, 10.0, 9.4]}, {"nucleus": "¹⁷O", "count": 1, "role": "the one with the most spin in HSE06", "place_Å": "0.35 2.01 1.40", "neighbours": "1 O at 2.44 Å, 1 Y at 2.47 Å and 5 La at 2.66 to 3.22 Å", "spin_on_each_atom": {"HSE06": 0.634, "DD-PBE0": 0.624, "r²SCAN": 0.574, "PBEsol": 0.49}, "spin_in_its_sphere_in_HSE06": {"s": 0.011, "p": 0.519}, "isotropic_a_MHz": {"HSE06": -48.7, "DD-PBE0": -46.0, "r²SCAN": -77.5, "PBEsol": -28.2}, "core's_part_of_a_in_HSE06_MHz": 82.4, "axial_b_MHz": {"HSE06": -94.3, "DD-PBE0": -92.9, "r²SCAN": -85.6, "PBEsol": -70.2}, "principal_values_in_HSE06_MHz": [-237, 46.0, 45.2], "axis_of_b_in_HSE06": "-0.66 0.31 0.69", "quadrupole_coupling_eQVzz/h_MHz": {"HSE06": -11.3, "DD-PBE0": -11.1, "r²SCAN": -9.98, "PBEsol": -8.07}, "η_in_HSE06": 0.11}, {"nucleus": "¹⁷O", "count": 1, "place_Å": "1.91 1.16 -0.27", "from_the_nearest_atom_with_the_most_spin_Å": 2.44, "neighbours": "1 Y at 2.25 Å, 3 La at 2.40 to 2.73 Å and 1 O at 2.44 Å", "spin_on_each_atom": {"HSE06": 0.35, "DD-PBE0": 0.355, "r²SCAN": 0.359, "PBEsol": 0.351}, "spin_in_its_sphere_in_HSE06": {"s": 0.008, "p": 0.302}, "isotropic_a_MHz": {"HSE06": -44.0, "DD-PBE0": -41.9, "r²SCAN": -59.8, "PBEsol": -28.3}, "core's_part_of_a_in_HSE06_MHz": 48.5, "axial_b_MHz": {"HSE06": -55.6, "DD-PBE0": -56.2, "r²SCAN": -56.1, "PBEsol": -52.4}, "principal_values_in_HSE06_MHz": [-155, 12.1, 11.1], "axis_of_b_in_HSE06": "-0.57 0.34 0.74", "quadrupole_coupling_eQVzz/h_MHz": {"HSE06": -6.46, "DD-PBE0": -6.55, "r²SCAN": -6.41, "PBEsol": -6.11}, "η_in_HSE06": 0.04}, {"nucleus": "¹³⁹La", "count": 1, "place_Å": "2.17 3.52 0.12", "from_the_nearest_atom_with_the_most_spin_Å": 2.69, "neighbours": "7 O at 2.34 to 2.75 Å", "spin_on_each_atom": {"HSE06": -0.01, "DD-PBE0": -0.01, "r²SCAN": -0.009, "PBEsol": -0.006}, "spin_in_its_sphere_in_HSE06": {"s": -0.001, "p": -0.001, "d": -0.006, "f": -0.001}, "isotropic_a_MHz": {"HSE06": -34.3, "DD-PBE0": -33.2, "r²SCAN": -30.0, "PBEsol": -23.5}, "axial_b_MHz": {"HSE06": -1.82, "DD-PBE0": -1.82, "r²SCAN": -1.7, "PBEsol": -1.51}, "principal_values_in_HSE06_MHz": [-38.0, -33.2, -31.8], "axis_of_b_in_HSE06": "0.65 0.75 -0.13"}, {"nucleus": "¹³⁹La", "count": 1, "place_Å": "2.16 1.11 3.12", "from_the_nearest_atom_with_the_most_spin_Å": 2.66, "neighbours": "7 O at 2.35 to 2.75 Å", "spin_on_each_atom": {"HSE06": -0.006, "DD-PBE0": -0.006, "r²SCAN": -0.006, "PBEsol": -0.005}, "spin_in_its_sphere_in_HSE06": {"p": -0.001, "d": -0.002, "f": -0.001}, "isotropic_a_MHz": {"HSE06": -14.1, "DD-PBE0": -13.5, "r²SCAN": -13.5, "PBEsol": -9.37}, "axial_b_MHz": {"HSE06": -1.09, "DD-PBE0": -1.07, "r²SCAN": -1.08, "PBEsol": -0.8}, "principal_values_in_HSE06_MHz": [-16.3, -13.5, -12.6], "axis_of_b_in_HSE06": "0.58 -0.31 0.75"}, {"nucleus": "¹³⁹La", "count": 1, "place_Å": "4.08 0.03 0.17", "from_the_nearest_atom_with_the_most_spin_Å": 4.4, "neighbours": "7 O at 2.36 to 2.73 Å", "spin_on_each_atom": {"HSE06": 0.001, "DD-PBE0": 0.001, "r²SCAN": 0.001, "PBEsol": 0.003}, "spin_in_its_sphere_in_HSE06": {"p": 0.002, "d": -0.001}, "isotropic_a_MHz": {"HSE06": 5.08, "DD-PBE0": 5.37, "r²SCAN": 6.98, "PBEsol": 0.23}, "axial_b_MHz": {"HSE06": 5.33, "DD-PBE0": 5.53, "r²SCAN": 6.85, "PBEsol": 8.5}, "principal_values_in_HSE06_MHz": [15.7, -0.26, -0.24], "axis_of_b_in_HSE06": "0.84 -0.40 0.37"}, {"nucleus": "¹³⁹La", "count": 1, "place_Å": "2.07 1.18 -2.99", "from_the_nearest_atom_with_the_most_spin_Å": 4.79, "neighbours": "7 O at 2.35 to 2.73 Å", "spin_on_each_atom": {"HSE06": 0.002, "DD-PBE0": 0.002, "r²SCAN": 0.002, "PBEsol": 0.003}, "spin_in_its_sphere_in_HSE06": {"p": 0.002}, "isotropic_a_MHz": {"HSE06": 6.02, "DD-PBE0": 6.04, "r²SCAN": 3.97, "PBEsol": -6.05}, "axial_b_MHz": {"HSE06": 4.44, "DD-PBE0": 4.56, "r²SCAN": 5.4, "PBEsol": 6.4}, "principal_values_in_HSE06_MHz": [14.9, 1.6, 1.57], "axis_of_b_in_HSE06": "-0.07 0.00 1.00"}, {"nucleus": "¹³⁹La", "count": 1, "place_Å": "-1.82 1.10 3.13", "from_the_nearest_atom_with_the_most_spin_Å": 2.92, "neighbours": "7 O at 2.31 to 2.92 Å", "spin_on_each_atom": {"HSE06": 0.003, "DD-PBE0": 0.003, "r²SCAN": 0.003, "PBEsol": 0.004}, "spin_in_its_sphere_in_HSE06": {"p": 0.003, "d": -0.001, "f": 0.001}, "isotropic_a_MHz": {"HSE06": -4.95, "DD-PBE0": -5.15, "r²SCAN": -2.76, "PBEsol": -8.48}, "axial_b_MHz": {"HSE06": 7.71, "DD-PBE0": 7.73, "r²SCAN": 8.41, "PBEsol": 7.88}, "principal_values_in_HSE06_MHz": [-12.8, -12.5, 10.5], "axis_of_b_in_HSE06": "0.72 0.32 -0.62"}], "agreement_between_methods": {"about": "Each is against HSE06. The overlap is 1 − Σ|s − s′|/Σ(|s| + |s′|) over all atoms, and is 1 where their spins are the same. The counts and the mean are over the shells above that have a principal value of 5 MHz or more in HSE06, and the mean is of the changes' sizes, in the principal value whose axis lies nearest to that of HSE06's largest. DD-PBE0 has nearly HSE06's share of exact exchange in this host, so their agreement is little test.", "DD-PBE0": {"overlap_of_the_atoms'_spins": 0.99, "shells_with_the_same_sign_of_a": "8 of 8", "same_strongest_shell": true, "mean_change_in_the_largest_principal_value_percent": 3}, "r²SCAN": {"overlap_of_the_atoms'_spins": 0.94, "shells_with_the_same_sign_of_a": "8 of 8", "same_strongest_shell": true, "mean_change_in_the_largest_principal_value_percent": 11}, "PBEsol": {"overlap_of_the_atoms'_spins": 0.86, "shells_with_the_same_sign_of_a": "7 of 8", "same_strongest_shell": true, "mean_change_in_the_largest_principal_value_percent": 29}}, "host_crystal": {"space_group": "P-3m1", "primitive_cell_Å": ["3.9352 0.0000 0.0000", "-1.9676 3.4080 0.0000", "0.0000 0.0000 6.1270"], "supercell_matrix": [[2, 4, 0], [2, -2, 0], [-1, -2, -2]], "nearest_image_Å": 13.6}, "run_times": ["a rough start in PBEsol or PBEsol+U, an HSE06 relaxation, and the couplings in HSE06 and then in the three other methods, in VASP (120 atoms): 6,932 s on 16 vCPUs (AMD EPYC)."]}